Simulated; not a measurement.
{"formula": "AgCd2AlO4", "space_group": "I-42m", "property": "point defect", "of": {"defect": "interstitial H"}, "method": {"name": "r²SCAN supercell at one k-point, searched from several starting structures in PBEsol, corrected for its size, and set against HSE06's band edges", "program": "VASP 6.6.1, with our DFT code for the band edges and the permittivity, and pydefect 0.10.1 for the correction", "known_error": "Hydrogen's levels were 0.07 eV from measured ones on average in eight semiconductors; formation energies were 0.5 eV off for Schottky and Frenkel pairs, nearly all in halides, and a like calculation of neutral oxygen vacancies was 0.8 eV off."}, "notes": ["Charges from +1 to −1 were calculated, in a supercell of 64 atoms whose images lie 10.2 Å apart. There, at one mean-value k-point, away from Γ, VASP relaxed eleven defect structures with PBEsol, and then, with r²SCAN, the best at each charge that the defect held. A relaxation stops, often at its first step in the second functional, once it is predicted to gain under 4 meV more in the first or 8 meV in the second, and that gain is counted. One that runs out of steps may have up to 50 meV left. The size correction (after Kumagai and Oba) uses a static permittivity of 9.7 to 19.1 by axis.", "Only its likeliest places were calculated, so a lower one may have been missed. Only the nearest neighbours are listed, so longer bonds may be left out.", "The remaining notes are on the crystal's structure and ground state.", "r²SCAN puts Cu's and Ag's filled d levels too high, so such a compound's gap is typically 0.8 to 1.5 eV too narrow, and can close."], "caution": "Some of these results are doubtful; see the notes after them.", "structure": {"cell": {"a": 5.116, "c": 8.756}, "sites": [["Ag", "2a", 0, 0, 0], ["Cd", "4d", 0, 0.5, 0.25], ["Al", "2b", 0, 0, 0.5], ["O", "8i", 0.2011, 0.2011, 0.3854]], "relaxed_in": "r²SCAN", "starting_structure": "a calculated one from the Alexandria database"}, "values": {"host_band_gap_eV": 1.36, "stable_charges": [1, 0], "transition_levels": [{"charges": "+1/0", "above_valence_band_eV": 1.34, "below_conduction_band_eV": 0.02, "kind": "shallow donor"}], "formation_energy_with_fermi_level_at_valence_band_top_eV": {"+1": -0.53, "0": 0.81}, "formation_energy_with_fermi_level_in_mid_gap_eV": 0.15, "growth_for_these_energies": {"chemical_potentials_from_elements_at_0_K_eV": {"H": -1.26}, "in_equilibrium_with": ["the phases into which the crystal would decompose, in its place", "elemental Ag", "solid AgAlO₂ from the Materials Project", "solid Al₂O₃ from the Materials Project", "solid AlO(OH) from the Materials Project"]}}, "ground_state": {"method": "r²SCAN", "program": "our DFT code", "energy_above_hull_meV_per_atom": 93, "magnetic_order": "none"}, "notes_on_the_results": {"notes": ["Aligned by the mean electrostatic potential, HSE06's valence-band top lies 0.81 eV below r²SCAN's, and its conduction-band bottom 0.30 eV above r²SCAN's, whose gap is 0.25 eV with the supercell's settings. Unless it is said below, a deep level stays put while those edges move, so its depth changes by that edge's shift.", "The level (+1/0) is shallow: no deeper state of its electron was found by a search that began in PBEsol, and a hydrogen-like model with a calculated band mass of 0.24 free-electron masses binds it by roughly 0.022 eV.", "At a charge of +1, it has 1 O at 0.99 Å.", "By these energies the crystal can't form from O₂ at 1000 K and 1 bar (−1.10 eV for O), so, of the growths that its competing phases allow, the one that needs the least of that gas is taken, whether or not it is the best. These energies put the crystal 93 meV per atom above its competing phases of other formulas, so it is taken as level with them, which narrows the chemical potentials' range or fixes them. From H₂ gas at 1000 K and 1 bar, whatever else that would form, H⁺ costs −1.08 eV with the Fermi level at the valence-band top.", "With the Fermi level at the valence-band top, the formation energy is 4.11 eV at a charge of −1. By these runs that charge is never stable, and in a larger cell the defect may not keep it.", "Steam and hydrogen's other gaseous compounds are counted only as solids at 0 K, so in a crystal that hydrogen reduces easily the true formation energy is higher. With the Fermi level less than 0.53 eV above the valence-band top its energy is below zero, so it would form until it had pushed the Fermi level back. No growth is in equilibrium with so unstable a crystal. Its own atoms' chemical potentials are on average 0.09 eV higher than those that are used, and one element's may be many times that, which would shift the formation energies, but not the levels."]}, "run_times": {"this_property": ["Our DFT code, r²SCAN single point (8 atoms, 75 k-points): 6 s on 4 vCPUs (AMD EPYC).", "Our DFT code, HSE06 single point with band energies (8 atoms, 147 k-points, bands at 2 k-points): 8.9 min on 16 vCPUs (AMD EPYC).", "Our DFT code, r²SCAN single point with band energies (8 atoms, 6×6×6 k-mesh, bands at 4 k-points): 7 s on 4 vCPUs (AMD EPYC).", "Our DFT code, r²SCAN DFPT Γ-point phonons, permittivity and Born charges with their ground state (8 atoms, 300 k-points, 9×9×9 k-mesh for the density and further k-points of its own for the field's response): 67 s on 16 vCPUs (AMD EPYC).", "Our DFT code, r²SCAN DFPT Γ-point phonons with their ground state (8 atoms, 12×12×12 k-mesh): 79 s on 16 vCPUs (AMD EPYC).", "pydefect, finite-size charge corrections, 11 runs: 2 to 3 s each on 4 vCPUs (AMD EPYC), summing to 23 s.", "Its runs, timed or not, include those on the perfect crystal, and any on an element, but not those behind its hull of competing phases."]}}